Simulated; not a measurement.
{"series": "Knocking atoms off a rearranged form of amorphous Al₂O₃ with OH, then modified (added HCl: 1 in the cell, or 0.9 per nm²), along the normal", "what_changes": "the kicked atoms", "about": "These values are gathered from the members' own records, and the series may have further members that aren't given here. A pair of members is compared in the methods that have both. The methods disagree on it if two put it in opposite orders, each by more than any stated margin, and it's otherwise too close to tell if one is within that margin. Signs are counted likewise. A percentage is null where the mean size is within the margin. Agreement between methods doesn't show that they're right.", "quantities": [{"quantity": "the least kick that takes it off, in eV", "methods_and_checks": ["Molecular dynamics in r²SCAN in VASP, on few k-points, with each threshold found to within 3%. Where surfaces are compared, each has one site, chosen for its few bonds to the host, and beside a foreign atom if any is. It needn't be the easiest site. A group's atoms all get the same velocity, and the threshold for a recoil of just one of them could be quite different. A sample was searched again in other functionals. Three thresholds in r²SCAN were checked against electron-beam damage. A threshold's largest part is the energy to free an atom, which was checked by 24 elements' cohesive energies, without zero-point or spin–orbit terms. In r²SCAN those are a mean of 0.36 eV (6%) off, and the differences between elements 0.51 eV (25%), of which 94% have the right sign. The three thresholds meet the marks that were set beforehand, and those differences miss theirs, of 20%. Neither check has a surface of this sort, so it's unchecked."], "members": [{"member": "AlCl from atom 71, with 4 bonds to O", "note": "A weaker kick tears the group apart, so this doesn't show how strongly its leading atom is held. Its own record lists doubts.", "r²SCAN": 20.0}, {"member": "Cl from atom 110, with 1 bond to Al", "note": "Its own record lists doubts.", "r²SCAN": 6.22}]}, {"quantity": "the frozen removal energy, in eV", "methods_and_checks": ["In VASP, on few k-points. The energy to take the kicked atoms far away with every atom frozen, theirs and the slab's, as single points on the r²SCAN structure. The slab and the free atoms are each neutral, and each the lowest that a few starting spins led to. The other methods start from r²SCAN's electronic states, and only rVV10 has long-range dispersion. Nothing relaxes, so it's more than a desorption energy. It can't be measured."], "members": [{"member": "AlCl from atom 71, with 4 bonds to O", "note": "Its own record lists doubts.", "r²SCAN": 12.46, "r²SCAN+rVV10": 12.71, "PBEsol": 11.82, "RPBE": 10.55, "HSE06": 12.53}, {"member": "Cl from atom 110, with 1 bond to Al", "note": "Its own record lists doubts.", "r²SCAN": 5.52, "r²SCAN+rVV10": 5.59, "PBEsol": 5.51, "RPBE": 5.12, "HSE06": 5.46}], "agreement": {"margin": 0.1, "all methods": {"on_each_member's_sign": {"agree": 2, "disagree": 0}, "on_each_pair's_order": {"agree": 1, "disagree": 0}}, "r²SCAN+rVV10 against r²SCAN": {"on_each_member's_sign": {"agree": 2, "disagree": 0}, "on_each_pair's_order": {"agree": 1, "disagree": 0}, "mean_difference": 0.16, "mean_absolute_difference_as_percent_of_the_mean_size": 1.8, "mean_absolute_difference_in_changes_between_members_as_percent_of_their_mean_size": 2.6}, "PBEsol against r²SCAN": {"on_each_member's_sign": {"agree": 2, "disagree": 0}, "on_each_pair's_order": {"agree": 1, "disagree": 0}, "mean_difference": -0.325, "mean_absolute_difference_as_percent_of_the_mean_size": 3.6, "mean_absolute_difference_in_changes_between_members_as_percent_of_their_mean_size": 9.1}, "RPBE against r²SCAN": {"on_each_member's_sign": {"agree": 2, "disagree": 0}, "on_each_pair's_order": {"agree": 1, "disagree": 0}, "mean_difference": -1.15, "mean_absolute_difference_as_percent_of_the_mean_size": 12.8, "mean_absolute_difference_in_changes_between_members_as_percent_of_their_mean_size": 21.8}, "HSE06 against r²SCAN": {"on_each_member's_sign": {"agree": 2, "disagree": 0}, "on_each_pair's_order": {"agree": 1, "disagree": 0}, "mean_difference": 0.005, "mean_absolute_difference_as_percent_of_the_mean_size": 0.7, "mean_absolute_difference_in_changes_between_members_as_percent_of_their_mean_size": 1.9}}}]}